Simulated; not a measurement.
{"formula": "ScMgIrSn", "space_group": "F-43m", "property": "spin–orbit splittings at the band edges", "method": {"name": "r²SCAN with spin–orbit coupling", "program": "dft", "known_error": "In our tests on 11 semiconductors with no atom heavier than tellurium, r²SCAN's split-off energies were typically 5% under the measured ones (in Carrier and Wei, arXiv:cond-mat/0403409), while its gaps are usually too narrow, and its spin splittings have had only one test against measurement (Sakano et al., arXiv:1205.3005)."}, "notes": ["The bands, and so the gap, were made self-consistent with spin–orbit coupling, with no atom moved.", "Coordinates of k are in the reciprocal axes of the conventional cell.", "The remaining notes are on the crystal's structure and ground state.", "In an intermetallic compound, boride, carbide or silicide of a transition metal, the gap in r²SCAN can be too wide as well as too narrow."], "structure": {"cell": {"a": 6.562}, "sites": [["Sc", "4a", 0, 0, 0], ["Mg", "4c", 0.25, 0.25, 0.25], ["Ir", "4d", 0.75, 0.75, 0.75], ["Sn", "4b", 0.5, 0.5, 0.5]], "relaxed_in": "r²SCAN", "starting_structure": "a calculated one from the Open Quantum Materials Database"}, "values": {"r²SCAN_gap_without_the_coupling_eV": 0.84, "r²SCAN_gap_with_the_coupling_eV": 0.85, "valence_top_at": "near k = (0.29, 0.29, 0)", "conduction_bottom_at": "L", "valence_spin_splitting_meV": 12, "conduction_spin_splitting_meV": 0, "conduction_spin_splitting_coefficient_α_eV_Å": 0.06}, "ground_state": {"method": "r²SCAN", "program": "dft", "energy_above_hull_meV_per_atom": 102, "magnetic_order": "none"}, "notes_on_the_results": {"notes": ["Without the coupling, neither edge is a threefold level that lies clear of the other bands, so no split-off energy is given.", "Spins at the valence edge: the band's two branches lie 12 meV apart. The edge is a valley away from the k-points at which time reversal makes them meet, so it has no linear coefficient.", "Spins at the conduction edge: the band's two branches lie within 1 meV of each other. Near L they part by 2αk, with a linear coefficient α of 0.06 eV Å across [1 1 1] and next to nothing along it. The spins circle round the point at right angles to k, in Rashba's pattern. Their component along any one axis makes up at most 50% of their squared length, with each direction of k weighted by its splitting squared. The points that are equivalent to it, or nearly, have other axes, and over them all the share is 33%. Rashba's pattern makes up 100% of the spins' squared length, with the same weights."]}, "run_times": {"this_property": ["r²SCAN+SOC single point with band energies (4 atoms, 6×6×6 k-mesh, with a search for the band edges over many further k-points): 14 s on 4 vCPUs (AMD EPYC)."]}}